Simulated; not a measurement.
{"formula": "CoCrSe2", "space_group": "Pmm2", "property": "one free layer's structure and bands, and the energy to peel it off the crystal", "method": {"name": "r²SCAN+rVV10", "program": "dft", "known_error": "Layers with moments or a Hubbard U are all but untested against measurement, and in our tests of r²SCAN+rVV10 on others its exfoliation energies lay within the wide scatter of measurements for three crystals and 35% under the one measurement for a fourth, and of gapless layers only graphene has been compared, whose work function it put 0.3 eV too low."}, "notes": ["The layer is polar, so its work functions are for its lower face and then its upper one, by the heights in its structure.", "The layer's values leave out spin–orbit coupling.", "The free layer keeps the order of spins that it has within the crystal, though the crystal as a whole is antiferromagnetic, and no other was tried.", "r²SCAN can give a metal moments that the real one lacks, so the layer's may be false, and so may the bands that it has with them.", "The shortest contact between the crystal's layers is Se–Se.", "The layer was relaxed with about 14 Å of vacuum between its images, keeping its symmetry, and wasn't tested for distortions or unstable vibrations. Its cell is converged to about 0.3% by its stress, with any steps made between relaxations in fixed cells.", "The space group and the ground state are the bulk crystal's, as are the sizes of the errors in the later notes, though their warnings about the method hold for the layer too.", "The remaining notes are on the crystal's structure and ground state.", "Without a U, r²SCAN+rVV10 can turn an insulating sulfide or selenide with moments into a metal, as r²SCAN did GaV₄S₈ in our tests, though most such metals had no gap in HSE06 either.", "r²SCAN+rVV10 can give a metal moments that are too large, or that the real one lacks, and can choose the wrong order.", "r²SCAN puts the magnetic metals Cr, Fe and Co too low in energy beside many of their compounds, so this crystal's energy above the hull may be too high."], "caution": "Some of these results are doubtful; see the notes after them.", "values": {"exfoliation_energy_meV_per_Å2": 20.8, "exfoliation_energy_meV_per_atom": 77, "layer_band_gap_eV": 0.0, "layer_states_at_fermi_level_per_eV_per_atom": 0.28, "layer_band_overlap_eV": 0.39, "layer_gap_of_one_spin_eV": 1.83, "layer_work_function_eV": [4.82, 4.88], "layer_step_in_vacuum_level_eV": 0.06, "layer_magnetic_order": "ferrimagnetic", "layer_net_moment_μB_per_formula_unit": 1.0, "layer_thickness_between_outermost_nuclei_Å": 2.89, "layer_strain_when_freed_percent": {"least": -0.4, "greatest": -0.2}, "layer_spacing_in_the_crystal_Å": 5.52, "shortest_contact_between_layers_Å": 3.8}, "structure": {"free_layer": {"layer_group_in_its_standard_setting": "pmm2", "cell": {"a": 3.844, "b": 3.861, "gamma": 90.0}, "columns": ["element", "x", "y", "height_Å", "moment_within_its_sphere_μB"], "atoms": [["Co", 0.0, 0.0, -0.017, 1.92], ["Cr", 0.5, 0.5, 0.005, -2.92], ["Se", 0.0, 0.5, -1.447, 0.15], ["Se", 0.5, 0.0, 1.447, 0.14]], "relaxed_in": "r²SCAN+rVV10"}, "bulk_crystal": {"cell": {"a": 3.852, "b": 3.874, "c": 5.521}, "sites": [["Co", "1a", 0, 0, 0], ["Cr", "1d", 0.5, 0.5, 0.0043], ["Se", "1b", 0, 0.5, 0.7425], ["Se", "1c", 0.5, 0, 0.264]], "relaxed_in": "r²SCAN+rVV10", "starting_structure": "a calculated one from the Alexandria database"}}, "ground_state": {"method": "r²SCAN+rVV10", "program": "dft", "energy_above_hull_meV_per_atom": 179, "magnetic_order": "antiferromagnetic"}, "notes_on_the_results": {"notes": ["The layer's bands overlap only slightly, and the method makes gaps too narrow, so the real layer may have one.", "The layer is a half-metal, whose Fermi level lies in the gap of one spin.", "The remaining notes are on the crystal's structure and ground state.", "The crystal's structure is within 0.1 Å of space group P-4m2.", "The crystal's relaxation began in space group Pm with 4 atoms in the primitive cell, and ended within 0.03 Å of the higher symmetry of space group Pmm2."]}, "run_times": {"this_property": ["r²SCAN+rVV10 single point, 2 runs (8 atoms, 1,176 k-points, spin-polarised): 35 to 95 s each on 16 vCPUs (AMD EPYC).", "r²SCAN+rVV10 single point, 2 runs (4 atoms, spin-polarised, cell with vacuum): 32 s (225 k-points) and 34 s (196 k-points) on 4 vCPUs (AMD EPYC).", "r²SCAN+rVV10 relaxation in a fixed cell, 4 runs (4 atoms, 196 k-points, spin-polarised, cell with vacuum): from 14 s (3 steps) to 18 s (4 steps) on 16 vCPUs (AMD EPYC), summing to 63 s.", "r²SCAN+rVV10 single point with band energies, 2 runs (4 atoms, 225 k-points, spin-polarised, cell with vacuum): 17 s (bands at 37 k-points) and 27 s (bands at 198 k-points) on 16 vCPUs (AMD EPYC).", "r²SCAN+rVV10 single point with band energies, 2 runs (4 atoms, 225 k-points, spin-polarised, cell with vacuum): 35 s (bands at 8 k-points) and 42 s (bands at 25 k-points) on 4 vCPUs (AMD EPYC).", "Together these used 73 vCPU-minutes."]}}